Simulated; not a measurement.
{"formula": "(ClO2)BF4", "space_group": "Cc", "property": "band gap", "method": {"name": "HSE06, without phonons or spin–orbit coupling, but for the values that name the coupling", "program": "dft", "known_error": "In our tests on crystals of molecules or rare-gas atoms, HSE06's gap was 2 to 4.6 eV narrower than our G₀W₀'s and 3.8 narrower than one measured band gap, though 0.3 above one edge of absorption."}, "notes": ["Coordinates of k are in the reciprocal axes of the conventional cell."], "structure": {"cell": {"a": 5.226, "b": 8.246, "c": 9.389, "beta": 100}, "sites": [["B", "4a", 0, 0.0743, 0], ["Cl", "4a", 0.0024, 0.429, 0.2367], ["O", "4a", 0.4286, 0.2135, 0.8029], ["O", "4a", 0.4496, 0.0798, 0.2972], ["F", "4a", 0.1454, 0.2093, 0.048], ["F", "4a", 0.1423, 0.0684, 0.5482], ["F", "4a", 0.2632, 0.4264, 0.5471], ["F", "4a", 0.4526, 0.4299, 0.3457]], "relaxed_in": "r²SCAN+rVV10", "starting_structure": "a measured one from the Crystallography Open Database"}, "values": {"band_gap_eV": 4.06, "gap_type": "direct", "valence_top_at": "zone-boundary point k = (0, 1, 0)", "conduction_bottom_at": "zone-boundary point k = (0, 1, 0)", "least_direct_gap_eV": 4.06, "band_gap_with_spin_orbit_eV": 4.06}, "ground_state": {"method": "r²SCAN+rVV10", "program": "dft", "energy_above_hull_meV_per_atom": 0, "band_gap_eV": 2.58, "magnetic_order": "none"}, "notes_on_the_results": {"notes": ["Spin–orbit coupling doesn't change the gap in r²SCAN on this structure, and so is taken not to change HSE06's.", "The remaining notes are on the crystal's structure and ground state.", "Its volume ends 12% smaller than in the measured structure from which it began. The calculation leaves out thermal and zero-point expansion."]}, "run_times": {"this_property": ["HSE06 single point with band energies (16 atoms, 42 k-points, bands at 4 k-points): 17 s on 16 vCPUs (AMD EPYC).", "r²SCAN single point (16 atoms, 42 k-points): 14 s on 4 vCPUs (AMD EPYC).", "r²SCAN single point (16 atoms, 196 k-points): 7 s on 16 vCPUs (AMD EPYC).", "r²SCAN single point with band energies (16 atoms, 42 k-points, bands at 109 k-points): 10 s on 16 vCPUs (AMD EPYC).", "r²SCAN single point with band energies (16 atoms, 42 k-points, bands at 5 k-points): 12 s on 4 vCPUs (AMD EPYC).", "r²SCAN+SOC single point with band energies (16 atoms, 42 k-points, with a search for the band edges over many further k-points): 36 s on 16 vCPUs (AMD EPYC).", "Together these used 20 vCPU-minutes.", "Of these, the runs added for a study of the band edges with spin–orbit coupling (methods run: r²SCAN, r²SCAN+SOC) used 16 vCPU-minutes.", "A calculation may also rest on runs that weren't added for it."]}}